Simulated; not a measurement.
{"formula": "Bi2FeSbO8", "space_group": "Cmmm", "property": "phonon spectrum", "method": {"name": "harmonic phonons by finite displacements in r²SCAN+U", "program": "Our DFT code for the forces and phonopy 4.13 for the interpolation, with our own scripts for the force constants and sums", "known_error": "In our tests of r²SCAN, 11 of 136 crystals with a measured structure had an imaginary mode, and in 7 crystals whose lowest mode was at 20i to 73i cm⁻¹, VASP's lay within 9 cm⁻¹ of it."}, "notes": ["The force constants are from frozen waves at 6 distinct wavevectors, on a superlattice that is at least 9 Å across.", "The electrons are smeared by 0.15 eV, which weakens any anomaly that comes from the Fermi surface.", "The zone's boundary is listed only where a wave doubles the cell.", "r²SCAN can invent an imaginary mode in a magnetic metal: in our test it gave a stable ferromagnet (hcp Co) a large one, in two programs.", "The k-points can move a metal's low modes far: in our tests a denser mesh raised one by half in one metal, and made a large imaginary one real in another.", "The dispersion's lines are in the reciprocal axes of the conventional cell, and run from Γ up to the wave that doubles the primitive cell. A point with * is interpolated, which is least sure for the lowest branches, and can make a real mode imaginary. On a superlattice under 10 Å across, a low mode with * can be off by half or more, as one was in our test of HfVGe.", "A negative frequency is an imaginary one.", "Wavevectors q are in the reciprocal axes of the conventional cell.", "The vibrations are calculated without spin–orbit coupling, which can shift them with such heavy atoms.", "The remaining notes are on the crystal's structure and ground state.", "r²SCAN+U can choose the wrong magnetic order, or give one to a crystal that really has none."], "caution": "Some of these results are doubtful; see the notes after them.", "structure": {"cell": {"a": 6.853, "b": 6.957, "c": 6.632}, "sites": [["Bi", "4k", 0, 0, 0.2449], ["Fe", "2b", 0.5, 0, 0], ["Sb", "2c", 0.5, 0, 0.5], ["O", "4g", 0.2152, 0, 0], ["O", "4h", 0.21, 0, 0.5], ["O", "8n", 0, 0.32, 0.261]], "relaxed_in": "r²SCAN+U (U = 2.5 eV on Fe)", "starting_structure": "a calculated one from the Alexandria database"}, "values": {"has_imaginary_modes": true, "most_imaginary_frequency_cm-1": -236, "most_imaginary_at": "q = (1/2, 1/2, 0)", "highest_frequency_cm-1": 672, "optical_frequencies_at_gamma_cm-1": [-173, 67, 100, 103, 120, 130, 175, 191, 195, 202, 215, 223, 227, 235, 237, 265, 295, 305, 334, 339, 350, 379, 413, 418, 438, 452, 485, 489, 526, 549, 583, 614, 655], "frequencies_at_zone_boundary_cm-1": {"q = (1/2, 1/2, 0)": [-236, 67, 75, 85, 97, 100, 102, 126, 137, 144, 153, 163, 182, 209, 229, 236, 248, 265, 279, 283, 303, 328, 343, 352, 379, 404, 414, 420, 462, 472, 475, 513, 562, 566, 589, 652], "q = (1/2, 1/2, 1/2)": [-100, 55, 88, 90, 97, 102, 106, 117, 149, 159, 167, 172, 188, 194, 207, 208, 225, 231, 265, 286, 291, 303, 351, 357, 375, 381, 429, 434, 442, 470, 476, 528, 559, 559, 597, 652], "q = (1, 0, 0)": [42, 52, 55, 59, 88, 116, 116, 130, 151, 174, 175, 181, 198, 198, 227, 232, 250, 263, 288, 298, 307, 342, 346, 378, 383, 407, 410, 417, 442, 458, 489, 493, 535, 581, 595, 671], "q = (0, 0, 1/2)": [50, 66, 68, 71, 117, 129, 140, 154, 159, 175, 182, 183, 183, 183, 209, 213, 218, 271, 275, 282, 288, 295, 326, 343, 390, 406, 412, 419, 456, 475, 507, 535, 546, 584, 614, 651], "q = (1, 0, 1/2)": [66, 71, 74, 75, 75, 121, 141, 146, 152, 161, 173, 180, 194, 200, 209, 239, 245, 256, 260, 304, 309, 312, 313, 374, 399, 408, 411, 417, 466, 478, 479, 491, 511, 583, 613, 662]}, "dispersion_cm-1": {"(ζ, 0, 0)": {"ζ = 0": [-173, 0, 0, 0, 67, 100, 103, 120, 130, 175, 191, 195, 202, 215, 223, 227, 235, 237, 265, 295, 305, 334, 339, 350, 379, 413, 418, 438, 452, 485, 489, 526, 549, 583, 614, 655], "ζ = 1/6*": [-175, -16, 28, 45, 69, 102, 105, 117, 130, 175, 177, 193, 194, 219, 224, 235, 243, 250, 262, 292, 301, 328, 344, 355, 385, 401, 422, 434, 455, 462, 487, 531, 549, 580, 608, 652], "ζ = 1/2*": [-140, -10, 66, 74, 110, 111, 116, 118, 126, 141, 161, 173, 193, 205, 233, 240, 246, 275, 285, 286, 311, 323, 357, 359, 383, 388, 416, 419, 423, 462, 483, 497, 562, 565, 587, 649], "ζ = 1": [42, 52, 55, 59, 88, 116, 116, 130, 151, 174, 175, 181, 198, 198, 227, 232, 250, 263, 288, 298, 307, 342, 346, 378, 383, 407, 410, 417, 442, 458, 489, 493, 535, 581, 595, 671]}, "(0, ζ, 0)": {"ζ = 0": [-173, 0, 0, 0, 67, 100, 103, 120, 130, 175, 191, 195, 202, 215, 223, 227, 235, 237, 265, 295, 305, 334, 339, 350, 379, 413, 418, 438, 452, 485, 489, 526, 549, 583, 614, 655], "ζ = 1/3*": [-208, 39, 40, 64, 77, 89, 108, 124, 130, 179, 187, 194, 202, 213, 219, 224, 240, 244, 255, 293, 313, 318, 336, 352, 383, 415, 416, 453, 454, 467, 487, 535, 543, 583, 614, 664], "ζ = 1/2*": [-195, 50, 56, 60, 76, 103, 109, 128, 142, 166, 184, 194, 200, 204, 223, 225, 247, 247, 259, 281, 298, 325, 338, 356, 382, 415, 416, 438, 455, 481, 488, 529, 537, 583, 610, 670], "ζ = 1": [42, 52, 55, 59, 88, 116, 116, 130, 151, 174, 175, 181, 198, 198, 227, 232, 250, 263, 288, 298, 307, 342, 346, 378, 383, 407, 410, 417, 442, 458, 489, 493, 535, 581, 595, 671]}, "(0, 0, ζ)": {"ζ = 0": [-173, 0, 0, 0, 67, 100, 103, 120, 130, 175, 191, 195, 202, 215, 223, 227, 235, 237, 265, 295, 305, 334, 339, 350, 379, 413, 418, 438, 452, 485, 489, 526, 549, 583, 614, 655], "ζ = 1/4*": [-85, 30, 43, 71, 79, 85, 117, 144, 150, 178, 186, 188, 191, 202, 203, 217, 227, 251, 282, 291, 298, 317, 331, 341, 384, 408, 420, 431, 445, 484, 499, 531, 548, 584, 614, 652], "ζ = 1/2": [50, 66, 68, 71, 117, 129, 140, 154, 159, 175, 182, 183, 183, 183, 209, 213, 218, 271, 275, 282, 288, 295, 326, 343, 390, 406, 412, 419, 456, 475, 507, 535, 546, 584, 614, 651]}}, "density_of_states": {"bin_width_cm-1": 40, "percent_of_modes": [1, 7, 8, 9, 11, 7, 8, 6, 6, 6, 7, 7, 3, 4, 4, 2, 3], "percent_imaginary": 2.5}, "mean_frequency_cm-1": null, "zero_point_energy_meV_per_atom": null, "vibrational_entropy_J_per_K_mol_atoms": null, "isochoric_heat_capacity_J_per_K_mol_atoms": null}, "ground_state": {"method": "r²SCAN+U", "program": "our DFT code", "energy_above_hull_meV_per_atom": 124, "magnetic_order": "ferromagnetic", "kind_of_order_is_decided_in_this_method": false}, "notes_on_the_results": {"notes": ["The imaginary modes weren't calculated again with more k-points, although too few can make one where the bands are steep.", "There are imaginary modes at 3 of the 6 wavevectors that were calculated. The lowest calculated mode is 236i cm⁻¹ at q = (1/2, 1/2, 0). It has 100% of its kinetic energy on O. O moves furthest. So the crystal, as calculated, would distort at 0 K, unless zero-point motion prevents it. Heat can make such a structure stable, which harmonic phonons can't show.", "The sums over the modes don't count as values, since they need every mode to be real. With every imaginary mode, which is 2.5% of all, taken as a real one of the same size, the sums over the zone give a mean frequency of 293 cm⁻¹, a zero-point energy of 54.5 meV per atom, and at 298 K an entropy of 23.7 and a heat capacity of 20.6 J/(K·mol of atoms). The lowest gap in the spectrum runs from 614 to 648 cm⁻¹.", "It's calculated as a metal, without LO–TO splitting, so if the real crystal has a gap, the top of each band of modes may be too low.", "The forces are those of its calculated ferromagnetic order at 0 K.", "The remaining notes are on the crystal's structure and ground state.", "The magnetic order is undecided, since the lowest states are too close to rank with confidence.", "The crystal comes out as a metal with its U, which suits insulators: a U favours moments, and an order of charges or orbitals that would open a gap can be missed."]}, "run_times": {"this_property": ["Our DFT code, r²SCAN+U single point, 55 runs (spin-polarised): from 19 s (12 atoms, 512 k-points) to 2.7 min (24 atoms, 256 k-points) on 16 vCPUs (AMD EPYC), summing to 86 min.", "phonopy, phonon spectrum and thermal properties from given force constants (12 atoms): 2 s on 4 vCPUs (AMD EPYC).", "phonopy, phonon density of states from given force constants (12 atoms): 2 s on 4 vCPUs (AMD EPYC).", "phonopy, phonon dispersion from given force constants (12 atoms): 2 s on 4 vCPUs (AMD EPYC).", "Together these used 23 vCPU-hours."]}}